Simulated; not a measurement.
{"formula": "BiMoO4F", "space_group": "P2_1/c", "property": "effective masses", "method": {"name": "r²SCAN without spin–orbit coupling or phonons, as the bare bands' conductivity masses, averaged over each edge's carriers at 300 K", "program": "The DFT code and BoltzTraP2 26.3.1", "known_error": "Without spin–orbit coupling, masses in compounds of Tl, Pb, Bi, Po or At can be far off, and in our tests on two lead chalcogenides were about four times the measured ones or more."}, "notes": ["A carrier's mass is the harmonic mean over directions.", "The distance to the next band is the least at one k-point, among the states within 0.1 eV of the edge.", "Spin–orbit coupling on its heavy atoms can change the masses markedly.", "Coordinates of k are in the reciprocal axes of the conventional cell.", "The remaining notes are on the crystal's structure and ground state.", "With spin–orbit coupling a gap in r²SCAN is usually too narrow, so it needn't be nearer the real one than the gap without."], "values": {"electron_mass_mₑ": 1.5, "electron_masses_by_direction_mₑ": {"at 17° from the normal to the ab plane": 0.86, "along b": 2.0, "at 17° from a": 3.1}, "electron_density_of_states_mass_mₑ": 1.7, "effective_density_of_conduction_states_at_300_K_per_cm3": 5.3e+19, "conduction_bottom_at": "Γ", "distance_to_the_next_conduction_band_eV": 0.07, "hole_mass_mₑ": 2.4, "hole_masses_by_direction_mₑ": {"at 8° from the normal to the bc plane": 1.5, "at 8° from c": 2.2, "along b": 11}, "hole_density_of_states_mass_mₑ": 5.3, "effective_density_of_valence_states_at_300_K_per_cm3": 3e+20, "valence_top_at": "near k = (0.37, 0.04, −0.25)", "distance_to_the_next_valence_band_eV": 0.0}, "structure": {"cell": {"a": 5.309, "b": 12.656, "c": 6.876, "beta": 113.35}, "sites": [["Bi", "4e", 0.1326, 0.0584, 0.3005], ["Mo", "4e", 0.4283, 0.1441, 0.8711], ["O", "4e", 0.2033, 0.0662, 0.9518], ["O", "4e", 0.2584, 0.6557, 0.4125], ["O", "4e", 0.3016, 0.2282, 0.2918], ["O", "4e", 0.4874, 0.076, 0.6647], ["F", "4e", 0.0696, 0.5976, 0.9823]], "relaxed_in": "r²SCAN", "starting_structure": "a guess, made by putting other elements into another crystal's structure, and relaxing or resizing it with learned potentials"}, "ground_state": {"method": "r²SCAN", "program": "dft", "energy_above_hull_meV_per_atom": 0, "magnetic_order": "none"}, "notes_on_the_results": {"notes": ["The remaining notes are on the crystal's structure and ground state.", "Without spin–orbit coupling, a wide gap in r²SCAN of an oxide of Bi is typically within about 10% of the measured edge of absorption."]}, "run_times": {"this_property": ["r²SCAN single point with band energies, 6 runs (28 atoms, 24 k-points): from 10 s (bands at 19 k-points) to 50 s (bands at 320 k-points) on 16 vCPUs (AMD EPYC), summing to 2.8 min.", "r²SCAN single point with band energies (28 atoms, 24 k-points, bands at 1 k-point): 17 s on 4 vCPUs (AMD EPYC).", "BoltzTraP2, band interpolation and Boltzmann transport (28 atoms, 7 bands, 549 irreducible k-points): 21 s on 4 vCPUs (Intel Xeon).", "Together these used 47 vCPU-minutes."]}}